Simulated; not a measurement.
{"material": "amorphous SiO₂/largely crystalline HfO₂ with an oxide layer of Ce", "family": "dipole layers between amorphous silica and largely crystalline hafnia", "design": {"dopant": "Ce", "codopant": null, "share": 50}, "added_cations_1e14_per_cm2": {"Ce": 7.26}, "method": "Learned potentials made this structure. NEP89 quenched the two films, and PET-MAD relaxed them, and then, with every mass set to 25 u, melted the middle of the stack at 5000 K, held it at 3200 K for 4.5 ps, cooled it to 1400 K in 9 ps and then to 100 K, and relaxed it. r²SCAN at 500 eV (PAW, Γ point, dipole correction) then relaxed it for up to 12 steps, towards 0.12 eV/Å. Atoms tagged 0 stayed where the potentials put them, and those tagged 2 moved as one body. The undoped stacks' and crystalline oxides' values were calculated beforehand in the DFT code, with the same PAW files. A threshold shift is the vacuum step of a blank, which is the same stack with a layer of HfO₂, less this stack's.", "check_against_measurements": "This method missed its check: for six elements, differences between mean shifts were 0.32 V off, where 0.25 was allowed and predicting no change gives 0.44. That supports a large change's direction, and not its size. The other quantities are unchecked. No measured shift was compared for Ce.", "limits": "There is no silicon channel, gate metal or fixed charge, and the layer was put at the interface by hand. The potentials have no explicit long-range electrostatics. PET-MAD's energies favour large dipoles more than r²SCAN's do, so it probably exaggerates differences between layers. The slab's free faces can set its gap. The melt's height is fixed by an assumed volume for each oxide, which the added thickness mostly repeats.", "note": "This is one small glass. Its step scatters from glass to glass by 0.6 to 1.2 V, depending on the layer, so only the mean of many is a prediction. A state's shares are as the DFT code divides it among the atoms, and another division would give other shares.", "zero_of_the_shifts": "The blank only adds HfO₂ to HfO₂, which should shift nothing, yet its vacuum step lies 0.26 ± 0.05 V from that of the stack with no layer, for an unknown cause. So the zero of these shifts is unsure by about that much, and those from the blank were mostly more negative than the measured ones.", "threshold_shift_of_all_cells_V": {"mean": -0.481, "standard_error": 0.057, "cells": 124, "mean_from_the_stack_with_no_layer": -0.22}, "r2SCAN": {"vacuum_step_hafnia_less_silica_eV": -0.101, "slab_gap_eV": 0.677, "highest_filled_state_shares": {"Si": 0.0, "O": 0.95, "Hf": 0.05, "Ce": 0.01}, "lowest_empty_state_shares": {"Si": 0.0, "O": 0.04, "Hf": 0.0, "Ce": 0.96}, "threshold_shift_V": -1.515, "largest_force_left_eV_per_angstrom": 0.096, "dopants": {"Ce": {"effective_coordination_number": 5.58, "oxygen_bond_angstrom": 2.261, "share_of_its_oxygens_on_Si": 0.31, "share_of_its_oxygens_on_Hf": 0.59}}, "Si_O_Si_bridges": 43, "oxygens_on_one_Si": 10, "O_O_bonds": 0}, "structure_from_the_learned_potentials": {"cell_angstrom": [10.5, 10.5, 29.0], "elements": "Si O Si O O O O O O Si O O O O Si Si O Si O Si O O O O Si O Si Si O O Si O O Si Si Si O O O Si O Si O O O Si Si Si Si O O O O O O O O O O O Si Si O O Si O O Si O O O O Hf O O O O O O O O O O O Hf Hf Hf O Hf O O O O O Hf Hf O O Hf O Hf O O O Hf O O O O Hf Hf O O Hf O O O O Hf Hf O O Hf Hf O O Hf O O Hf O O O Hf Hf O O O Hf O Hf O Hf O O O Ce O O Ce O O O O Ce O O O Ce O Ce O Ce Ce Ce O O O", "tags": "111010101100101011100001100001100000100110101101111001101110001000011100111121222112111212221112212122221211222122212111211211122111122112212222111111111111111111111111", "positions_angstrom": [[6.99, 8.807, 10.708], [10.304, 1.097, 9.939], [3.176, 9.696, 11.216], [9.895, 1.526, 5.955], [6.524, 9.507, 12.081], [2.95, 8.216, 5.233], [1.568, 9.91, 11.17], [3.954, 6.67, 8.658], [6.286, 2.792, 12.417], [9.907, 1.019, 11.504], [7.539, 0.433, 5.187], [5.524, 9.154, 5.158], [3.643, 7.906, 14.952], [8.316, 4.594, 7.599], [0.315, 8.917, 11.029], [4.426, 3.384, 8.481], [7.859, 8.602, 17.64], [7.223, 4.414, 8.752], [2.035, 2.398, 10.216], [0.412, 2.685, 6.498], [1.203, 8.597, 7.144], [1.874, 0.763, 8.123], [1.94, 2.366, 6.082], [7.302, 5.79, 9.581], [8.233, 5.974, 10.88], [10.326, 4.081, 5.933], [7.068, 9.426, 5.628], [8.041, 10.284, 8.228], [0.317, 2.795, 8.127], [5.835, 8.212, 9.718], [2.466, 0.573, 16.607], [9.375, 7.399, 7.179], [2.1, 6.208, 6.727], [9.219, 7.242, 5.561], [4.06, 9.236, 5.888], [2.875, 1.327, 6.933], [8.494, 1.845, 11.688], [3.12, 4.274, 8.153], [8.546, 5.795, 5.236], [7.519, 3.178, 11.452], [7.9, 7.521, 11.284], [1.636, 7.568, 5.955], [10.461, 8.334, 9.552], [5.764, 4.244, 8.128], [7.46, 3.22, 9.829], [3.434, 2.256, 11.064], [8.265, 1.59, 6.064], [4.441, 8.194, 8.883], [0.839, 6.032, 10.831], [4.508, 2.974, 10.054], [7.723, 9.934, 9.765], [0.289, 7.352, 5.028], [3.415, 0.221, 5.889], [9.787, 5.714, 10.556], [3.408, 9.01, 9.782], [9.588, 9.929, 7.892], [3.824, 0.682, 11.267], [3.577, 8.682, 12.396], [7.894, 4.732, 11.91], [7.849, 1.303, 7.642], [10.303, 8.498, 7.942], [2.657, 5.803, 8.202], [1.544, 6.041, 9.368], [7.112, 9.356, 7.26], [8.732, 4.411, 6.055], [4.313, 8.902, 7.439], [8.168, 8.371, 5.027], [1.034, 1.748, 9.132], [0.791, 7.49, 11.712], [0.493, 1.685, 12.474], [4.19, 2.051, 7.578], [7.878, 3.098, 5.562], [0.076, 5.58, 16.146], [1.318, 7.889, 18.336], [7.915, 5.883, 20.35], [4.006, 5.937, 20.213], [0.757, 4.355, 23.972], [3.627, 6.774, 17.737], [4.258, 4.355, 23.972], [0.758, 9.604, 23.973], [9.51, 1.946, 21.963], [4.23, 1.386, 20.17], [2.282, 1.628, 17.882], [7.758, 9.603, 23.972], [2.326, 2.191, 19.872], [2.668, 8.184, 16.716], [4.867, 5.294, 18.54], [4.259, 9.604, 23.972], [7.596, 6.617, 16.673], [6.009, 9.921, 22.153], [6.006, 1.948, 21.963], [9.509, 9.92, 22.152], [1.489, 5.232, 17.506], [8.439, 2.694, 17.08], [6.536, 3.164, 16.815], [2.507, 8.453, 23.543], [4.255, 7.164, 23.91], [9.343, 8.386, 19.601], [9.509, 3.204, 23.545], [5.995, 3.671, 18.812], [4.259, 5.789, 22.442], [7.76, 4.354, 23.973], [7.761, 7.162, 23.913], [4.26, 1.914, 23.92], [9.312, 4.666, 19.594], [2.508, 4.673, 22.154], [6.924, 4.915, 15.827], [6.481, 7.787, 15.48], [9.509, 4.668, 22.15], [6.009, 3.203, 23.546], [9.509, 8.453, 23.544], [8.177, 2.992, 19.866], [0.758, 7.162, 23.917], [4.26, 0.542, 22.447], [2.502, 7.199, 21.959], [2.572, 1.748, 15.491], [0.759, 1.913, 23.918], [5.919, 2.372, 15.059], [2.524, 3.537, 16.833], [9.955, 8.809, 17.841], [2.51, 1.951, 21.964], [7.689, 0.516, 20.306], [9.554, 1.46, 19.803], [2.508, 3.205, 23.547], [0.902, 0.739, 20.35], [2.763, 4.495, 14.755], [2.129, 6.194, 19.249], [6.01, 4.671, 22.154], [6.009, 7.197, 21.961], [6.199, 1.89, 19.791], [2.974, 3.957, 18.939], [9.118, 5.288, 17.695], [4.562, 5.978, 13.278], [7.76, 0.539, 22.445], [0.758, 5.79, 22.443], [0.554, 5.657, 20.27], [7.944, 0.144, 15.643], [7.758, 1.912, 23.915], [0.76, 0.541, 22.446], [6.146, 1.314, 17.828], [7.761, 5.788, 22.443], [9.512, 7.196, 21.961], [6.008, 8.454, 23.543], [2.51, 9.925, 22.155], [5.568, 10.142, 14.573], [6.406, 6.503, 18.266], [5.409, 8.2, 13.671], [9.68, 9.877, 11.752], [9.687, 0.32, 18.105], [6.142, 9.817, 16.902], [8.938, 2.06, 14.265], [1.226, 9.984, 16.459], [3.337, 2.958, 12.519], [4.482, 4.084, 16.718], [1.151, 3.378, 13.602], [0.291, 3.066, 19.476], [1.634, 5.125, 11.892], [5.747, 9.206, 18.938], [7.255, 8.134, 19.844], [0.236, 5.298, 14.13], [9.703, 1.474, 16.1], [0.556, 3.439, 15.934], [2.308, 6.622, 13.678], [7.134, 0.938, 13.776], [4.896, 4.018, 13.988], [1.408, 7.087, 15.568], [3.683, 10.019, 16.871], [9.505, 7.343, 16.308]]}, "structure_after_r2SCAN": {"cell_angstrom": [10.5, 10.5, 29.0], "elements": "Si O Si O O O O O O Si O O O O Si Si O Si O Si O O O O Si O Si Si O O Si O O Si Si Si O O O Si O Si O O O Si Si Si Si O O O O O O O O O O O Si Si O O Si O O Si O O O O Hf O O O O O O O O O O O Hf Hf Hf O Hf O O O O O Hf Hf O O Hf O Hf O O O Hf O O O O Hf Hf O O Hf O O O O Hf Hf O O Hf Hf O O Hf O O Hf O O O Hf Hf O O O Hf O Hf O Hf O O O Ce O O Ce O O O O Ce O O O Ce O Ce O Ce Ce Ce O O O", "tags": "111010101100101011100001100001100000100110101101111001101110001000011100111121222112111212221112212122221211222122212111211211122111122112212222111111111111111111111111", "positions_angstrom": [[6.98, 8.799, 10.691], [10.266, 1.108, 9.941], [3.105, 9.692, 11.186], [9.895, 1.526, 5.955], [6.475, 9.502, 12.045], [2.95, 8.216, 5.233], [1.503, 9.907, 11.111], [3.954, 6.67, 8.658], [6.208, 2.817, 12.383], [9.818, 0.989, 11.492], [7.539, 0.433, 5.187], [5.524, 9.154, 5.158], [3.49, 7.843, 14.905], [8.316, 4.594, 7.599], [0.26, 8.9, 11.01], [4.426, 3.384, 8.481], [7.643, 8.465, 17.542], [7.221, 4.419, 8.748], [1.994, 2.381, 10.241], [0.412, 2.685, 6.498], [1.203, 8.597, 7.144], [1.874, 0.763, 8.123], [1.94, 2.366, 6.082], [7.284, 5.799, 9.568], [8.214, 5.965, 10.869], [10.326, 4.081, 5.933], [7.068, 9.426, 5.628], [8.041, 10.284, 8.228], [0.317, 2.795, 8.127], [5.822, 8.201, 9.712], [2.248, 0.542, 16.469], [9.375, 7.399, 7.179], [2.1, 6.208, 6.727], [9.219, 7.242, 5.561], [4.06, 9.236, 5.888], [2.875, 1.327, 6.933], [8.407, 1.812, 11.648], [3.12, 4.274, 8.153], [8.546, 5.795, 5.236], [7.469, 3.176, 11.45], [7.894, 7.517, 11.268], [1.636, 7.568, 5.955], [10.418, 8.3, 9.544], [5.764, 4.244, 8.128], [7.445, 3.23, 9.826], [3.408, 2.247, 11.064], [8.265, 1.59, 6.064], [4.431, 8.194, 8.878], [0.807, 6.018, 10.793], [4.481, 2.961, 10.052], [7.712, 9.928, 9.758], [0.289, 7.352, 5.028], [3.415, 0.221, 5.889], [9.761, 5.675, 10.527], [3.39, 9.012, 9.763], [9.588, 9.929, 7.892], [3.781, 0.665, 11.268], [3.442, 8.651, 12.36], [7.858, 4.731, 11.904], [7.849, 1.303, 7.642], [10.303, 8.498, 7.942], [2.657, 5.803, 8.202], [1.519, 6.055, 9.339], [7.112, 9.356, 7.26], [8.732, 4.411, 6.055], [4.313, 8.902, 7.439], [8.168, 8.371, 5.027], [1.013, 1.736, 9.134], [0.735, 7.47, 11.689], [0.363, 1.602, 12.538], [4.19, 2.051, 7.578], [7.878, 3.098, 5.562], [-0.125, 5.543, 16.015], [1.071, 7.843, 18.207], [7.648, 5.824, 20.208], [3.756, 5.875, 20.11], [0.474, 4.273, 23.849], [3.382, 6.722, 17.645], [3.976, 4.274, 23.849], [0.476, 9.523, 23.85], [9.228, 1.864, 21.84], [3.952, 1.314, 20.038], [2.057, 1.575, 17.757], [7.476, 9.522, 23.849], [2.053, 2.112, 19.768], [2.448, 8.151, 16.643], [4.616, 5.238, 18.448], [3.977, 9.522, 23.849], [7.384, 6.517, 16.578], [5.727, 9.84, 22.03], [5.724, 1.866, 21.84], [9.227, 9.839, 22.029], [1.265, 5.21, 17.384], [8.23, 2.655, 17.006], [6.324, 3.071, 16.777], [2.225, 8.372, 23.42], [3.973, 7.082, 23.787], [9.143, 8.372, 19.494], [9.227, 3.122, 23.422], [5.731, 3.6, 18.724], [3.976, 5.707, 22.319], [7.478, 4.273, 23.85], [7.478, 7.081, 23.79], [3.978, 1.832, 23.796], [9.055, 4.583, 19.472], [2.226, 4.591, 22.031], [6.645, 4.826, 15.659], [6.304, 7.714, 15.38], [9.227, 4.586, 22.027], [5.726, 3.122, 23.423], [9.227, 8.371, 23.421], [7.904, 2.931, 19.774], [0.476, 7.08, 23.794], [3.978, 0.46, 22.324], [2.22, 7.118, 21.836], [2.356, 1.73, 15.36], [0.477, 1.832, 23.795], [5.682, 2.314, 14.997], [2.298, 3.5, 16.777], [9.708, 8.758, 17.726], [2.228, 1.87, 21.842], [7.415, 0.44, 20.179], [9.277, 1.391, 19.686], [2.226, 3.124, 23.424], [0.628, 0.677, 20.218], [2.643, 4.529, 14.674], [1.879, 6.168, 19.176], [5.728, 4.59, 22.032], [5.727, 7.115, 21.838], [5.931, 1.82, 19.704], [2.711, 3.901, 18.839], [8.872, 5.225, 17.562], [4.472, 5.981, 13.208], [7.478, 0.457, 22.322], [0.476, 5.709, 22.32], [0.292, 5.576, 20.135], [7.775, 0.07, 15.531], [7.476, 1.831, 23.792], [0.478, 0.459, 22.323], [5.934, 1.251, 17.724], [7.478, 5.706, 22.32], [9.23, 7.115, 21.838], [5.726, 8.372, 23.42], [2.227, 9.843, 22.032], [5.379, 10.079, 14.495], [6.161, 6.414, 18.134], [5.282, 8.165, 13.587], [9.614, 9.843, 11.722], [9.418, 0.262, 17.964], [5.955, 9.739, 16.809], [8.667, 2.071, 14.201], [0.999, 9.973, 16.325], [3.297, 2.951, 12.512], [4.263, 4.023, 16.627], [1.118, 3.346, 13.542], [0.011, 2.988, 19.299], [1.618, 5.112, 11.837], [5.517, 9.126, 18.797], [7.041, 8.033, 19.774], [0.112, 5.235, 14.0], [9.513, 1.432, 15.998], [0.374, 3.398, 15.811], [2.207, 6.616, 13.619], [6.934, 0.913, 13.693], [4.842, 4.067, 14.022], [1.203, 7.074, 15.459], [3.465, 9.989, 16.74], [9.275, 7.266, 16.148]]}, "run_times": ["melt and quench of 2 cells with the learned potential PET-MAD, 64 runs (168 atoms): 2,114 to 5,692 s each on 4 vCPUs (AMD EPYC, Intel Xeon).", "r²SCAN relaxation, 128 runs (168 atoms): 595 to 18,327 s each on 16 vCPUs (AMD EPYC, Intel Xeon).", "HSE06 single point, 4 runs (168 atoms): 548 to 1,435 s each on 16 vCPUs (AMD EPYC, Intel Xeon)."]}